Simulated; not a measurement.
{"formula": "Sr2ZnBiP", "space_group": "P2_1/m", "property": "point defect", "of": {"defect": "Bi vacancy"}, "method": {"name": "DD-RSH-CAM supercell at one k-point, with the atoms held where r²SCAN+rVV10 left them after a search in PBEsol, and corrected for its size", "program": "VASP 6.6.1, with our DFT code for the band gap and the permittivities, and pydefect 0.10.1 for the correction", "known_error": "Seven anion vacancies' levels were 0.2 eV from measured ones on average."}, "notes": ["Charges from +3 to +1 were calculated, in a supercell of 50 atoms whose images lie 11.2 Å apart. There, at one mean-value k-point, away from Γ, VASP relaxed seven defect structures with PBEsol, and then, with r²SCAN+rVV10, the best at each charge that the defect held. A relaxation stops, often at its first step in the second functional, once it is predicted to gain under 4 meV more in the first or 8 meV in the second, and that gain is counted. One that runs out of steps may have up to 50 meV left. The size correction (after Kumagai and Oba) uses a static permittivity of 13 to 20 by axis.", "The remaining notes are on the crystal's structure and ground state.", "Without spin–orbit coupling, the gap in r²SCAN+rVV10 of a compound of Pb, Bi or Po can be far wider than the real one, as it is in PbTe and Bi₂Te₃.", "With spin–orbit coupling a gap in r²SCAN+rVV10 is usually too narrow, so it needn't be nearer the real one than the gap without."], "caution": "Some of these results are doubtful; see the notes after them.", "values": {"host_band_gap_eV": 0.92, "stable_charges": null, "transition_levels": [{"charges": "+1/0", "above_valence_band_eV": null, "below_conduction_band_eV": null}]}, "structure": {"cell": {"a": 7.585, "b": 4.484, "c": 9.378, "beta": 106.74}, "sites": [["Sr", "2e", 0.1946, 0.25, 0.3932], ["Sr", "2e", 0.2259, 0.25, 0.9733], ["Zn", "2e", 0.5191, 0.25, 0.74], ["Bi", "2e", 0.6938, 0.25, 0.3014], ["P", "2e", 0.8286, 0.25, 0.8235]], "relaxed_in": "r²SCAN+rVV10", "starting_structure": "a calculated one from the Alexandria database"}, "ground_state": {"method": "r²SCAN+rVV10", "program": "our DFT code", "energy_above_hull_meV_per_atom": 3, "magnetic_order": "none"}, "notes_on_the_results": {"notes": ["VASP then ran DD-RSH-CAM on two of the defect's structures and on the perfect cell, with the atoms held. Those are the states that were stable in r²SCAN or might become so, and the hybrid hasn't tested any other charge. The valence-band top is the perfect cell's highest level, moved by r²SCAN's step from its k-point to the true top, and the gap of 0.9 eV is DD-RSH-CAM's by our DFT code. These values leave out spin–orbit coupling, which narrows the ground state's gap by 0.14 eV. DD-RSH-CAM's share of exact exchange falls from 100% at short range to 10% at long range, which is the inverse of the crystal's electronic permittivity, and is half way between at 0.4 Å.", "The study in r²SCAN has these doubts. A separate search, for the crystal's doping limits, found this defect lower, with a formation energy at the valence-band top of 3.44 eV at a charge of −1. So which charges are stable isn't settled, nor is any level or energy that this undercuts. With the Fermi level at the conduction-band bottom, P on Bi's site and a distant vacancy of P together cost 0.8 eV less, so there this vacancy may turn into such a pair. The hybrid ran only on its structures, so a level beside a charge of +1, 0 and −1 isn't settled here either.", "As the Fermi level rises through the gap, the defect's charge seems to go from +1 to 0. (+1/0) is shallow: no supercell had that charge, and a hydrogen-like model with a calculated band mass of 0.18 free-electron masses binds it by under 0.01 eV. No negative state was found to be stable in the gap.", "Counting from the valence-band top, the study from r²SCAN+rVV10's energies, in HSE06's gap of 0.8 eV, has (+1/0) shallow, under 0.01 eV from the conduction-band bottom by a hydrogen-like model. Not all of that study's levels are settled.", "At a charge of +1, its 2 nearest Zn (at first 2.73 Å away) move about 0.1 Å inwards.", "No run was made at a charge of 0, so a deeper state there isn't ruled out. No run was made at a negative charge, since the search stops where PBEsol shows no level of the defect's own for more electrons, so such a state isn't ruled out."]}, "run_times": {"this_property": ["Our DFT code, r²SCAN DFPT permittivity and Born charges with their ground state (10 atoms, 120 k-points, further k-points of its own for the field's response): 2.2 min on 16 vCPUs (AMD EPYC).", "Our DFT code, RPA@r²SCAN dielectric matrix at one q-point with its ground state (10 atoms, 2 k-points, 1,274 empty bands, 150 eV screening cutoff): 39 s on 16 vCPUs (Intel Xeon).", "Our DFT code, DD-RSH-CAM single point (10 atoms, 50 k-points): 1.8 min on 16 vCPUs (Intel Xeon).", "Our DFT code, DD-RSH-CAM's screened stand-in single point with band energies (10 atoms, 50 k-points, bands at 1 k-point): 3.1 min on 16 vCPUs (Intel Xeon).", "Our DFT code, r²SCAN single point, 2 runs (10 atoms): 10 s (36 k-points) and 22 s (120 k-points) on 4 vCPUs (AMD EPYC).", "Our DFT code, r²SCAN single point with band energies (10 atoms, 72 k-points, bands at 134 k-points): 13 s on 16 vCPUs (AMD EPYC).", "Our DFT code, r²SCAN single point with band energies, 2 runs (10 atoms, 72 k-points): 16 s (bands at 16 k-points) and 16 s (bands at 15 k-points) on 4 vCPUs (AMD EPYC).", "Our DFT code, HSE06 single point with band energies (10 atoms, 50 k-points, bands at 1 k-point): 1.7 min on 16 vCPUs (AMD EPYC).", "Our DFT code, r²SCAN single point with band energies (10 atoms, 72 k-points, bands at 4 k-points): 19 s on 4 vCPUs (Intel Xeon).", "Our DFT code, r²SCAN DFPT Γ-point phonons, permittivity and Born charges with their ground state (10 atoms, 120 k-points, further k-points of its own for the field's response): 1.9 min on 16 vCPUs (AMD EPYC).", "pydefect, finite-size charge corrections, 12 runs: 2 to 3 s each on 4 vCPUs, summing to 25 s.", "Its runs, timed or not, include those on the perfect crystal, and the semilocal search for the defect's structures."]}}